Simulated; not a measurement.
{"material": "amorphous Ga₂Si₂O₇ on monolayer WSe₂", "family": "amorphous insulators on monolayer channels", "design": {"channel": "WSe2", "host": "Ga", "guest": "Si", "share": 0.5, "nitrogen": 0}, "what": "one periodic stack of amorphous Ga₂Si₂O₇ and monolayer WSe₂, with two interfaces", "formula": "Ga26W12H8O95Se24Si26", "method": "A stack is periodic, with one perfect trigonal prismatic sheet of 12 formula units between the two faces of a film of the insulator. The film was melted and quenched alone by the learned potential PET-MAD, with every mass set to 25 u, and four hydrogens on each face, which extra anions balance (two H₂O in an oxide). Restraints kept it within 21 Å, the anions apart, and each hydrogen on an anion near its face. That potential, with D3's dispersion, laid the sheet on the film and set the stack's height. Then r²SCAN+rVV10 relaxed its atoms for up to about eight steps at Γ, and r²SCAN at one other k-point lined up the sheet and the film's middle by the potentials at their atoms. The insulator's edges are medians over 6 cells of the glass alone, which PET-MAD quenched and r²SCAN relaxed. They are from PBE0 with 1/ε∞ of exact exchange, in one snapshot of PET-MAD's zero-point and 300 K vibrations. The sheet is cut from the 2H crystal, as r²SCAN+rVV10 relaxes that. Its edges are the free sheet's in HSE06, each moved as spin–orbit coupling moves r²SCAN's. The code is our DFT code, but for the crystal, the spin–orbit shifts and the glass's ε∞, which are VASP's.", "check_against_measurements": {"summary": "This method failed its check, against 20 barriers for holes by photoemission on MoS₂ and WS₂ of one or more layers. A change of insulator was 1.31 eV off (root mean square), where 0.5 was allowed and predicting no change gives 1.28. The values were 1.0 eV off, and the worst, one each of TiO₂ and ZnO, 2.5 eV. Three changes of channel on silica were 0.95 eV off, against 0.57. Six conduction edges by internal photoemission were from 0.4 eV too low to 1.4 eV too high. These figures are from before hydrogen was tethered to the anions in the melt. The channel's gap, which the barrier for electrons subtracts, is unchecked, as are the density, the permittivity and the bonds.", "properties": {}}, "caveats": ["The barriers rest on the dipoles of the film's faces, which the potential and the assumed amount of hydrogen set, and the standard errors leave that out. The potential feels no long-range field, and nothing keeps a film unpolarised. So a stack's barriers are for the film's middle, between faces whose own can differ by 2 eV. An insulator that is grown on a sheet may meet it quite differently, and its screening of the sheet's gap isn't included.", "A stack has a gap if r²SCAN gives it over 0.3 eV at its one k-point. The others are averaged in, and the mean is unsound if they are the majority.", "By our own rule, a cell is partly crystallised if its cations' strongest Bragg peak is over half a perfect crystal's. Glassy ones have 0.15 to 0.4 of it, and some lie between.", "The hybrid's gaps of these glasses can miss those of real films by about 2 eV either way. Silica's is 9.9 eV against a measured 8.9 (Afanas'ev and Stesmans, 2000).", "The quick quench leaves defects in some films, such as molecules of water, or silicon with under four anions."], "against_photoemission": "This very pair wasn't compared. In the check's SiO₂ on multilayer WSe₂, the insulator's conduction edge over the channel's valence edge is 0.41 eV below one group's measured value. This design may miss by another amount.", "this_stack": {"electron_barrier_ev": 0.31, "hole_barrier_ev": 4.764, "r2scan_gap_at_one_k_point_ev": 1.905}, "mean_of_all_stacks": {"electron_barrier_ev": 0.275, "hole_barrier_ev": 4.8, "percent_with_a_gap": 100.0}, "partly_crystallised": false, "strongest_bragg_peak_of_the_cations": 0.146, "closest_pair_across_without_hydrogen": {"atoms": "Se–O", "angstrom": 3.03}, "hydrogens_on_no_anion": 0, "oxygens_with_two_or_more_hydrogens": 0, "silicons_with_under_four_anions": 0, "quench_ps": 13.8, "structure_from_learned_potential": {"lattice_angstrom": [[11.424, 0.0, 0.0], [-5.712, 9.894, 0.0], [0.0, 0.0, 27.14]], "sites_fractional": [["W", 0.1616, 0.6686, 0.0639], ["Se", 0.8293, 0.3366, 0.002], ["Se", 0.8293, 0.3364, 0.125], ["W", 0.3292, 0.0029, 0.0629], ["Se", 0.9962, 0.6686, 0.0019], ["Se", 0.9956, 0.6703, 0.125], ["W", 0.1624, 0.1699, 0.0625], ["Se", 0.8288, 0.8359, 0.0022], ["Se", 0.8295, 0.8373, 0.123], ["W", 0.3282, 0.5027, 0.0636], ["Se", 0.9955, 0.1703, 0.0016], ["Se", 0.996, 0.1695, 0.1241], ["W", 0.495, 0.8358, 0.0636], ["Se", 0.1624, 0.5031, 0.0021], ["Se", 0.1619, 0.5023, 0.1253], ["W", 0.4962, 0.3362, 0.0631], ["Se", 0.1631, 0.0029, 0.0013], ["Se", 0.162, 0.003, 0.123], ["W", 0.6609, 0.6684, 0.0631], ["Se", 0.3299, 0.3371, 0.0017], ["Se", 0.3286, 0.3353, 0.124], ["W", 0.8286, 0.0045, 0.0628], ["Se", 0.4941, 0.6686, 0.0025], ["Se", 0.4956, 0.6694, 0.1248], ["W", 0.6632, 0.1701, 0.0634], ["Se", 0.3277, 0.8349, 0.0026], ["Se", 0.3287, 0.8368, 0.1248], ["W", 0.8295, 0.503, 0.0636], ["Se", 0.4966, 0.1696, 0.0019], ["Se", 0.496, 0.1694, 0.124], ["W", 0.9968, 0.8357, 0.0626], ["Se", 0.6629, 0.5028, 0.002], ["Se", 0.6619, 0.5029, 0.1245], ["W", 0.9957, 0.3368, 0.0634], ["Se", 0.6611, 0.0029, 0.0023], ["Se", 0.6625, 0.0031, 0.1247], ["Si", 0.5587, 0.3644, 0.6571], ["O", 0.4822, 0.2298, 0.6183], ["Si", 0.5311, 0.0193, 0.4036], ["O", 0.2972, 0.0915, 0.4606], ["O", 0.2371, 0.3118, 0.666], ["Ga", 0.9693, 0.7742, 0.5719], ["O", 0.0579, 0.9083, 0.7921], ["O", 0.0442, 0.6432, 0.5483], ["O", 0.5319, 0.654, 0.2655], ["O", 0.1495, 0.7392, 0.8145], ["O", 0.5084, 0.4518, 0.625], ["Si", 0.8852, 0.3157, 0.4984], ["O", 0.6975, 0.879, 0.3158], ["Ga", 0.428, 0.3131, 0.5672], ["O", 0.0941, 0.9202, 0.2339], ["O", 0.4975, 0.0069, 0.6761], ["O", 0.2154, 0.0645, 0.6592], ["Si", 0.5619, 0.8552, 0.8682], ["O", 0.6649, 0.986, 0.8371], ["O", 0.7959, 0.719, 0.2344], ["Ga", 0.4218, 0.9761, 0.7405], ["O", 0.589, 0.6033, 0.4918], ["Si", 0.0811, 0.0631, 0.7942], ["O", 0.5082, 0.3158, 0.7116], ["Si", 0.2347, 0.0326, 0.2571], ["Ga", 0.9259, 0.5602, 0.4326], ["O", 0.9549, 0.8668, 0.696], ["Si", 0.6444, 0.8465, 0.6102], ["O", 0.4493, 0.8838, 0.895], ["O", 0.8895, 0.3981, 0.4506], ["Si", 0.8114, 0.6492, 0.371], ["O", 0.9893, 0.7234, 0.6345], ["Ga", 0.3018, 0.2412, 0.4355], ["O", 0.5703, 0.0261, 0.2509], ["O", 0.4096, 0.8651, 0.4152], ["O", 0.9052, 0.7666, 0.4105], ["O", 0.6744, 0.0141, 0.4048], ["O", 0.9087, 0.0337, 0.4068], ["O", 0.2568, 0.5907, 0.783], ["Ga", 0.5827, 0.2972, 0.7689], ["O", 0.6105, 0.9939, 0.5034], ["O", 0.7468, 0.5293, 0.4235], ["Ga", 0.3282, 0.7301, 0.3728], ["O", 0.748, 0.431, 0.7837], ["Si", 0.1693, 0.8653, 0.7828], ["O", 0.2021, 0.105, 0.3017], ["O", 0.0864, 0.6974, 0.4536], ["Si", 0.0281, 0.5796, 0.3218], ["O", 0.4484, 0.0473, 0.5526], ["O", 0.3992, 0.6324, 0.6568], ["O", 0.9069, 0.5721, 0.3603], ["Ga", 0.8649, 0.6793, 0.6893], ["O", 0.2487, 0.1538, 0.5479], ["O", 0.7239, 0.4358, 0.6503], ["O", 0.5871, 0.1366, 0.7558], ["O", 0.2089, 0.143, 0.8312], ["O", 0.1192, 0.1294, 0.7391], ["Si", 0.8204, 0.367, 0.6533], ["O", 0.0321, 0.3318, 0.3853], ["O", 0.7356, 0.2083, 0.6429], ["O", 0.1231, 0.2927, 0.3012], ["Si", 0.8876, 0.4787, 0.7562], ["O", 0.5032, 0.8457, 0.596], ["Ga", 0.7777, 0.9943, 0.7908], ["O", 0.2022, 0.5739, 0.596], ["O", 0.1555, 0.6447, 0.3583], ["Ga", 0.1684, 0.2727, 0.5377], ["Si", 0.1909, 0.0352, 0.5056], ["O", 0.1877, 0.2911, 0.4705], ["O", 0.869, 0.7537, 0.3202], ["O", 0.3773, 0.3624, 0.3183], ["O", 0.4784, 0.7187, 0.8356], ["O", 0.9942, 0.0958, 0.6574], ["Si", 0.9974, 0.3035, 0.3278], ["O", 0.4106, 0.8032, 0.3051], ["Ga", 0.5772, 0.1745, 0.5061], ["Si", 0.2229, 0.2436, 0.3251], ["Si", 0.9413, 0.0499, 0.5987], ["Si", 0.7109, 0.7251, 0.5201], ["Si", 0.054, 0.5166, 0.5749], ["O", 0.3197, 0.9992, 0.7993], ["O", 0.867, 0.3738, 0.7109], ["O", 0.4748, 0.2596, 0.8216], ["O", 0.9475, 0.0584, 0.8138], ["Ga", 0.9658, 0.7689, 0.263], ["Ga", 0.0386, 0.2153, 0.4275], ["O", 0.4919, 0.6356, 0.7468], ["Si", 0.4103, 0.6582, 0.2913], ["Si", 0.1537, 0.7452, 0.5062], ["O", 0.4562, 0.3989, 0.4199], ["Ga", 0.3483, 0.4673, 0.6324], ["O", 0.7502, 0.2676, 0.5293], ["O", 0.3215, 0.1461, 0.215], ["O", 0.2181, 0.8685, 0.7256], ["Ga", 0.6786, 0.1203, 0.7011], ["O", 0.9961, 0.477, 0.7946], ["O", 0.7691, 0.8648, 0.4846], ["O", 0.6642, 0.8231, 0.6696], ["O", 0.7445, 0.8341, 0.7554], ["Ga", 0.7482, 0.0138, 0.467], ["O", 0.9717, 0.9331, 0.5846], ["Si", 0.4581, 0.966, 0.294], ["Ga", 0.7037, 0.7359, 0.2928], ["O", 0.7958, 0.0685, 0.7274], ["O", 0.9435, 0.4517, 0.6171], ["Ga", 0.7917, 0.0182, 0.3542], ["Ga", 0.8608, 0.9573, 0.7005], ["O", 0.3241, 0.9672, 0.277], ["Ga", 0.4567, 0.8936, 0.5347], ["O", 0.1502, 0.8824, 0.5266], ["Si", 0.6332, 0.7152, 0.7186], ["O", 0.8356, 0.6969, 0.5266], ["O", 0.0233, 0.408, 0.5309], ["O", 0.6482, 0.8251, 0.9096], ["O", 0.6864, 0.618, 0.6997], ["O", 0.2732, 0.8606, 0.6273], ["O", 0.9508, 0.628, 0.7326], ["Ga", 0.3261, 0.7261, 0.6291], ["O", 0.5135, 0.0464, 0.3454], ["Ga", 0.6, 0.4642, 0.4652], ["O", 0.4488, 0.8397, 0.758], ["O", 0.9886, 0.4291, 0.3048], ["Si", 0.4171, 0.6976, 0.7799], ["O", 0.0328, 0.6593, 0.2731], ["O", 0.4002, 0.6142, 0.3519], ["O", 0.5468, 0.1373, 0.4394], ["Si", 0.3422, 0.1274, 0.8376], ["O", 0.2986, 0.7597, 0.5131], ["Ga", 0.4722, 0.4939, 0.3625], ["Ga", 0.4239, 0.0441, 0.6214], ["O", 0.3242, 0.4035, 0.5659], ["O", 0.0505, 0.0173, 0.4852], ["Ga", 0.1316, 0.8791, 0.6664], ["O", 0.3414, 0.0731, 0.8929], ["Si", 0.1557, 0.1575, 0.6805], ["O", 0.6536, 0.6031, 0.3508], ["O", 0.6573, 0.7438, 0.5733], ["O", 0.7784, 0.9938, 0.6027], ["O", 0.5348, 0.3246, 0.5121], ["O", 0.1586, 0.5726, 0.8742], ["Si", 0.1386, 0.5915, 0.8157], ["O", 0.8582, 0.167, 0.3166], ["O", 0.0101, 0.1855, 0.5679], ["O", 0.2688, 0.5702, 0.2629], ["Ga", 0.9222, 0.9036, 0.4443], ["O", 0.1853, 0.2061, 0.3834], ["O", 0.8982, 0.1855, 0.4768], ["H", 0.4023, 0.2244, 0.2266], ["H", 0.6611, 0.052, 0.2613], ["H", 0.7858, 0.7461, 0.2015], ["H", 0.2227, 0.4729, 0.267], ["H", 0.3597, 0.8054, 0.8946], ["H", 0.1688, 0.4965, 0.8826], ["H", 0.3938, 0.0281, 0.8966], ["H", 0.7443, 0.8776, 0.9051]]}, "structure_after_r2scan": {"lattice_angstrom": [[11.424, 0.0, 0.0], [-5.712, 9.894, 0.0], [0.0, 0.0, 27.14]], "sites_fractional": [["W", 0.1554, 0.6849, 0.0654], ["Se", 0.8237, 0.3531, 0.0031], ["Se", 0.8228, 0.3526, 0.1264], ["W", 0.3233, 0.0201, 0.0644], ["Se", 0.9902, 0.685, 0.0031], ["Se", 0.989, 0.6859, 0.1267], ["W", 0.1559, 0.1853, 0.0643], ["Se", 0.8234, 0.8524, 0.0039], ["Se", 0.8232, 0.853, 0.1249], ["W", 0.3224, 0.5189, 0.0654], ["Se", 0.9895, 0.1865, 0.003], ["Se", 0.9901, 0.186, 0.1264], ["W", 0.4899, 0.8522, 0.0651], ["Se", 0.1564, 0.5191, 0.0037], ["Se", 0.1557, 0.5186, 0.127], ["W", 0.49, 0.3523, 0.0644], ["Se", 0.1567, 0.0193, 0.0025], ["Se", 0.156, 0.0191, 0.1253], ["W", 0.6543, 0.6844, 0.0646], ["Se", 0.3229, 0.3529, 0.0032], ["Se", 0.3227, 0.3514, 0.1262], ["W", 0.823, 0.0208, 0.0647], ["Se", 0.4873, 0.6843, 0.0036], ["Se", 0.4894, 0.6857, 0.1269], ["W", 0.6571, 0.186, 0.0645], ["Se", 0.3218, 0.8512, 0.004], ["Se", 0.323, 0.8534, 0.1265], ["W", 0.8229, 0.5194, 0.0647], ["Se", 0.4906, 0.1861, 0.0029], ["Se", 0.4912, 0.186, 0.1257], ["W", 0.9912, 0.8523, 0.0644], ["Se", 0.6562, 0.5191, 0.0029], ["Se", 0.6555, 0.5184, 0.1262], ["W", 0.9898, 0.3526, 0.065], ["Se", 0.656, 0.019, 0.0032], ["Se", 0.6566, 0.0197, 0.1264], ["Si", 0.5645, 0.3682, 0.6549], ["O", 0.4839, 0.2354, 0.6159], ["Si", 0.5283, 0.0119, 0.4054], ["O", 0.2949, 0.0881, 0.46], ["O", 0.2551, 0.2951, 0.6586], ["Ga", 0.9699, 0.7688, 0.5703], ["O", 0.0578, 0.899, 0.7916], ["O", 0.0466, 0.6379, 0.5471], ["O", 0.5318, 0.6495, 0.2665], ["O", 0.148, 0.7303, 0.815], ["O", 0.5201, 0.4621, 0.6238], ["Si", 0.8851, 0.3126, 0.4979], ["O", 0.6946, 0.8705, 0.3193], ["Ga", 0.4293, 0.3127, 0.5651], ["O", 0.098, 0.9185, 0.2354], ["O", 0.4853, 0.0133, 0.6748], ["O", 0.226, 0.0433, 0.6511], ["Si", 0.5727, 0.8634, 0.8678], ["O", 0.6795, 0.9928, 0.8361], ["O", 0.7996, 0.7262, 0.2344], ["Ga", 0.4223, 0.9738, 0.7404], ["O", 0.5896, 0.5974, 0.4911], ["Si", 0.0927, 0.0572, 0.7876], ["O", 0.5136, 0.3112, 0.7087], ["Si", 0.2378, 0.0319, 0.2583], ["Ga", 0.9278, 0.5593, 0.4319], ["O", 0.9578, 0.8578, 0.6954], ["Si", 0.647, 0.8396, 0.6113], ["O", 0.4741, 0.9112, 0.8943], ["O", 0.8944, 0.3984, 0.4507], ["Si", 0.8091, 0.642, 0.3703], ["O", 0.9818, 0.7115, 0.6324], ["Ga", 0.3002, 0.2389, 0.4357], ["O", 0.5772, 0.0273, 0.2535], ["O", 0.405, 0.8586, 0.4161], ["O", 0.899, 0.7574, 0.4115], ["O", 0.6701, 0.0035, 0.4079], ["O", 0.9111, 0.0316, 0.4056], ["O", 0.2612, 0.5912, 0.7821], ["Ga", 0.5866, 0.2928, 0.7667], ["O", 0.6131, 0.9947, 0.5099], ["O", 0.7455, 0.5202, 0.4225], ["Ga", 0.3267, 0.7249, 0.373], ["O", 0.7519, 0.4273, 0.781], ["Si", 0.1692, 0.8557, 0.7829], ["O", 0.2034, 0.0981, 0.3049], ["O", 0.0897, 0.6955, 0.4531], ["Si", 0.0273, 0.5747, 0.3208], ["O", 0.4409, 0.0433, 0.555], ["O", 0.386, 0.6164, 0.6606], ["O", 0.9073, 0.5674, 0.3602], ["Ga", 0.8621, 0.6687, 0.6884], ["O", 0.2474, 0.1506, 0.5473], ["O", 0.7302, 0.437, 0.6484], ["O", 0.592, 0.1324, 0.7545], ["O", 0.207, 0.1347, 0.8295], ["O", 0.1648, 0.1183, 0.7343], ["Si", 0.8225, 0.3631, 0.6513], ["O", 0.0315, 0.3301, 0.3853], ["O", 0.7338, 0.2056, 0.6395], ["O", 0.1104, 0.2748, 0.3015], ["Si", 0.8918, 0.4727, 0.7541], ["O", 0.5043, 0.8375, 0.5991], ["Ga", 0.7758, 0.9934, 0.7859], ["O", 0.2068, 0.5675, 0.5929], ["O", 0.155, 0.6415, 0.3572], ["Ga", 0.1673, 0.2705, 0.538], ["Si", 0.1891, 0.0313, 0.5051], ["O", 0.1848, 0.287, 0.4709], ["O", 0.8688, 0.7481, 0.3204], ["O", 0.37, 0.3598, 0.3176], ["O", 0.4809, 0.7299, 0.8348], ["O", 0.0097, 0.0875, 0.6585], ["Si", 0.9922, 0.2971, 0.3281], ["O", 0.4121, 0.8023, 0.3062], ["Ga", 0.5758, 0.1686, 0.5087], ["Si", 0.2177, 0.2366, 0.3254], ["Si", 0.946, 0.0444, 0.6004], ["Si", 0.7119, 0.7209, 0.5186], ["Si", 0.0576, 0.5115, 0.5733], ["O", 0.32, 0.9921, 0.7983], ["O", 0.8683, 0.367, 0.7087], ["O", 0.4739, 0.2541, 0.8178], ["O", 0.9585, 0.0655, 0.791], ["Ga", 0.9669, 0.7671, 0.2626], ["Ga", 0.0373, 0.2121, 0.427], ["O", 0.4954, 0.632, 0.7488], ["Si", 0.4119, 0.6578, 0.2918], ["Si", 0.1572, 0.7432, 0.5057], ["O", 0.4544, 0.3953, 0.4194], ["Ga", 0.3546, 0.4637, 0.6309], ["O", 0.7512, 0.269, 0.5291], ["O", 0.3204, 0.149, 0.2175], ["O", 0.2165, 0.8579, 0.7256], ["Ga", 0.6703, 0.113, 0.6963], ["O", 0.0002, 0.4702, 0.792], ["O", 0.7674, 0.8604, 0.4835], ["O", 0.6593, 0.8031, 0.6688], ["O", 0.7479, 0.8304, 0.7545], ["Ga", 0.7432, 0.0087, 0.4702], ["O", 0.9737, 0.9278, 0.5836], ["Si", 0.462, 0.9658, 0.2951], ["Ga", 0.7048, 0.7331, 0.2925], ["O", 0.7843, 0.0547, 0.7207], ["O", 0.9488, 0.4474, 0.6162], ["Ga", 0.7874, 0.0133, 0.3559], ["Ga", 0.8685, 0.9531, 0.7021], ["O", 0.3295, 0.9683, 0.2778], ["Ga", 0.4562, 0.8926, 0.54], ["O", 0.1499, 0.8785, 0.5265], ["Si", 0.6349, 0.7073, 0.7195], ["O", 0.8369, 0.693, 0.5249], ["O", 0.0252, 0.4004, 0.5303], ["O", 0.6491, 0.8138, 0.9056], ["O", 0.6869, 0.6068, 0.7033], ["O", 0.2666, 0.8419, 0.6268], ["O", 0.956, 0.6216, 0.7297], ["Ga", 0.3242, 0.7151, 0.63], ["O", 0.5153, 0.0431, 0.3475], ["Ga", 0.5998, 0.4584, 0.4638], ["O", 0.4553, 0.8379, 0.7526], ["O", 0.9875, 0.4239, 0.3041], ["Si", 0.421, 0.6993, 0.7793], ["O", 0.0287, 0.6531, 0.2723], ["O", 0.4002, 0.6116, 0.3524], ["O", 0.5455, 0.1285, 0.4421], ["Si", 0.3431, 0.1232, 0.8362], ["O", 0.3031, 0.761, 0.5135], ["Ga", 0.4699, 0.4892, 0.3615], ["Ga", 0.3966, 0.0428, 0.6231], ["O", 0.3274, 0.4025, 0.5642], ["O", 0.0476, 0.0108, 0.4849], ["Ga", 0.1286, 0.8551, 0.6663], ["O", 0.3444, 0.0737, 0.8916], ["Si", 0.1744, 0.1439, 0.6757], ["O", 0.6517, 0.5949, 0.3501], ["O", 0.6604, 0.7432, 0.5716], ["O", 0.7838, 0.9876, 0.6079], ["O", 0.5344, 0.3199, 0.511], ["O", 0.1555, 0.5589, 0.8733], ["Si", 0.1403, 0.5838, 0.8156], ["O", 0.8476, 0.1634, 0.3194], ["O", 0.0116, 0.1809, 0.5701], ["O", 0.2694, 0.5739, 0.2637], ["Ga", 0.9212, 0.9006, 0.4424], ["O", 0.1832, 0.2039, 0.3842], ["O", 0.8949, 0.1802, 0.4768], ["H", 0.4027, 0.2276, 0.2278], ["H", 0.6697, 0.0628, 0.2643], ["H", 0.792, 0.76, 0.2024], ["H", 0.2338, 0.479, 0.2573], ["H", 0.398, 0.8408, 0.912], ["H", 0.162, 0.4816, 0.883], ["H", 0.4072, 0.0412, 0.8973], ["H", 0.7297, 0.8802, 0.922]]}, "definitions": "The barrier for holes is the channel's valence edge less the insulator's, and that for electrons is the insulator's conduction edge less the channel's. By our own rule, the glass's valence edge passes over one filled level for every 20 anions, which in oxides usually puts it 0.2 to 0.7 eV under the highest, and with nitrogen can put it further. Its conduction edge passes over up to as many empty levels that are spread over fewer than ten atoms.", "run_times": ["r²SCAN and HSE06 on the channel in our DFT code, 2 runs (3 to 12 atoms): 24 to 45 s each on 16 vCPUs (AMD EPYC, Intel Xeon).", "melt, quench and vibrations of the glass with PET-MAD, 6 runs (121 atoms): 2,472 to 2,570 s each on 4 vCPUs (AMD EPYC).", "r²SCAN relaxation of the glass in our DFT code, 6 runs (121 atoms): 271 to 536 s each on 16 vCPUs (AMD EPYC, Intel Xeon).", "levels of the glass in our DFT code, once with HSE06 and twice with dielectric-dependent PBE0, 6 runs (121 atoms): 306 to 722 s each on 16 vCPUs (AMD EPYC).", "melt and quench of the film with PET-MAD, 16 runs (155 atoms): 1,133 to 2,859 s each on 4 vCPUs (AMD EPYC, Intel Xeon).", "relaxation of the sheet on the film with PET-MAD and D3, 16 runs (191 atoms): 289 to 915 s each on 4 vCPUs (AMD EPYC, Intel Xeon).", "r²SCAN+rVV10 relaxation of the stack in our DFT code, 16 runs (191 atoms): 80 to 355 s each on 16 vCPUs (AMD EPYC, Intel Xeon)."]}